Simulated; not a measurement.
{"formula": "ScU3O10", "space_group": "P-1", "property": "effective masses", "method": {"name": "HSE06 without spin–orbit coupling or phonons, as the bare bands' conductivity masses, averaged over each edge's carriers at 300 K", "program": "dft"}, "notes": ["Holes at 300 K, from the DFT code's levels in HSE06, without spin–orbit coupling, which isn't set up here for magnets. The sums are on a k-mesh of 288 points, which is filled where there are carriers. HSE06's levels were found at 210 distinct points, and give a gap of 2.70 eV.", "Spin–orbit coupling on its heavy atoms can change the masses markedly.", "The remaining notes are on the crystal's structure and ground state.", "The ground state's moments on uranium are the spins alone, without the orbital moments that spin–orbit coupling brings. The real moments on uranium, and their order, may be quite different, or they may vanish.", "In our tests on UO₂, CeO₂ and CeF₃, the gap in r²SCAN+U was about 1 to 3 eV too narrow (against the measured gaps in Chen and Kaltsoyannis, J. Phys. Chem. C 126, 11426, 2022; Lukens et al., Chemical Science, 2023; and Itoh et al., Journal of Luminescence, 2009).", "With spin–orbit coupling a gap in r²SCAN+U is usually too narrow, so it needn't be nearer the real one than the gap without.", "r²SCAN+U can choose the wrong magnetic order, or give one to a crystal that really has none."], "caution": "Some of these results are doubtful; see the notes after them.", "values": {"electron_mass_mₑ": 20, "electron_mass_in_the_lightest_direction_mₑ": 8.6, "electron_mass_in_the_heaviest_direction_mₑ": "over 50", "electron_density_of_states_mass_mₑ": 21, "effective_density_of_conduction_states_at_300_K_per_cm3": 2.4e+21, "hole_mass_mₑ": "over 50", "hole_density_of_states_mass_mₑ": 30, "effective_density_of_valence_states_at_300_K_per_cm3": 4.1e+21}, "structure": {"cell": {"a": 5.56, "b": 5.631, "c": 7.682, "alpha": 70.46, "beta": 70.75, "gamma": 72.84}, "sites": [["Sc", "1a", 0, 0, 0], ["U", "1b", 0, 0, 0.5], ["U", "2i", 0.4688, 0.5471, 0.2339], ["O", "2i", 0.1064, 0.8988, 0.2484], ["O", "2i", 0.2325, 0.327, 0.3494], ["O", "2i", 0.2942, 0.2373, 0.868], ["O", "2i", 0.3056, 0.6867, 0.9599], ["O", "2i", 0.3228, 0.7057, 0.5372]], "relaxed_in": "r²SCAN+U (U = 1 eV on uranium)", "starting_structure": "a guess, made by putting other elements into another crystal's structure, and relaxing or resizing it with learned potentials"}, "ground_state": {"method": "r²SCAN+U", "program": "dft", "energy_above_hull_meV_per_atom": 0, "magnetic_order": "antiferromagnetic", "kind_of_order_is_decided_in_this_method": false}, "notes_on_the_results": {"notes": ["Electrons at 300 K, from the DFT code's levels in HSE06, without spin–orbit coupling, which isn't set up here for magnets. The sums are on a k-mesh of 640 points, which is filled where there are carriers. HSE06's levels were found at 524 distinct points, and give a gap of 2.70 eV.", "Over all their valleys, the conductivity mass is 8.57 mₑ along c, 44.9 at 26° from the normal to the ac plane and 120 at 32° from a, with a harmonic mean of 20.4. The density-of-states mass is 20.7 mₑ, and so the complexity factor is 1.0, which is that mass over the conductivity mass's harmonic mean in all three directions, both unrounded, to the power 3/2. Somewhere among the calculated states within 0.1 eV of the edge, the band meets the next of its spin.", "A mass over 50 mₑ is only rough.", "The magnetic cell is twice as large as the crystal's primitive cell. That folds the bands, so the next band can be the same one, brought from another wavevector.", "In reality an actinide's 5f bands are much changed by spin–orbit coupling and by correlation, which are left out, so the figures for an edge that is made of them are only a rough guide. The masses are averaged over any magnetic domains, with the moments held in their order, which a real crystal may have lost at 300 K.", "Over all their valleys, the conductivity mass is over 1000 mₑ in all directions. The density-of-states mass is 29.7 mₑ, and so the complexity factor is 0.0, which is that mass over the conductivity mass's harmonic mean in all three directions, both unrounded, to the power 3/2. Among the calculated states within 0.1 eV of the edge, the next band of its spin lies at least 1.13 eV lower at the same wavevector.", "Real carriers in bands so narrow often hop as small polarons, which are left out.", "The remaining notes are on the crystal's structure and ground state.", "The magnetic order is undecided, since the lowest states are too close to rank with confidence."], "on_the_method": {"known_error": "We have no test on magnets or on bands so narrow, and in our tests on 15 crystals without moments and with gaps over 1 eV, HSE06's electron masses were typically 10% from the measured ones, while holes' are less sure."}}, "run_times": {"this_property": ["HSE06 single point with band energies, 98 runs (28 atoms, 20 k-points, spin-polarised): from 9.6 min (bands at 5 k-points) to 31 min (bands at 8 k-points) on 16 vCPUs, summing to 30 h.", "PBEsol+U single point, 2 runs (28 atoms, 8 k-points, spin-polarised): 51 to 79 s each on 4 vCPUs (Intel Xeon).", "PBEsol+U search for the lowest filling of the orbitals (28 atoms, 8 k-points, spin-polarised, light settings): 3.4 min on 4 vCPUs (AMD EPYC).", "Together these used 475 vCPU-hours."]}}